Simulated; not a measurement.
{"formula": "HfO2", "space_group": "I4_1/amd", "property": "elastic stiffness", "method": {"name": "r²SCAN, from the stresses under strains of about 1% with the atoms relaxed, at 0 K", "program": "dft", "known_error": "In our tests of r²SCAN on semiconductors and insulators without moments, the bulk modulus was typically 6% from the measured one (167 crystals), and the shear modulus 4%, mostly too high (57)."}, "notes": ["The constants are the independent ones, in Voigt's notation, with x along a and y in the plane of a and b.", "The first three moduli are a polycrystal's, as Hill's means of Reuss's and Voigt's bounds, and they give the sound speeds and the Debye temperature. The hydrostatic bulk modulus is a single crystal's, in the limit of zero pressure. The minimum conductivity is Cahill's estimate of what vibrations alone would carry in the same solid fully disordered, at high temperature, and isn't the crystal's.", "An elastically stable crystal can still have unstable vibrations.", "The values leave out spin–orbit coupling.", "The remaining notes are on the crystal's structure and ground state.", "The gap in r²SCAN is typically 20 to 30% too narrow, by our tests."], "caution": "Some of these results are doubtful; see the notes after them.", "structure": {"origin_choice": 2, "cell": {"a": 3.993, "c": 10.546}, "sites": [["Hf", "4a", 0, 0.75, 0.125], ["O", "8e", 0, 0.25, 0.0771]], "relaxed_in": "r²SCAN", "starting_structure": "a calculated one from the Open Quantum Materials Database"}, "values": {"bulk_modulus_GPa": 195, "shear_modulus_GPa": 49.3, "young_modulus_GPa": 136, "poisson_ratio": 0.38, "elastically_stable": true, "elastic_constants_GPa": {"C11": 371, "C12": 106, "C13": 147, "C33": 236, "C44": 27.0, "C66": 41.9}, "density_g_per_cm3": 8.32, "hydrostatic_bulk_modulus_GPa": 192, "bulk_modulus_bounds_GPa": [192, 198], "shear_modulus_bounds_GPa": [40.8, 57.7], "universal_anisotropy_index": 2.1, "bulk_over_shear_modulus": 3.95, "young_moduli_along_x_y_z_GPa": [279, 279, 146], "linear_compressibilities_along_x_y_z_per_TPa": [1.29, 1.29, 2.63], "longitudinal_sound_speed_km_per_s": 5.6, "transverse_sound_speed_km_per_s": 2.43, "mean_sound_speed_km_per_s": 2.75, "debye_temperature_K": 340, "minimum_lattice_thermal_conductivity_W_per_m_K": 1.0}, "measured": ["Measured on HfO2 (P21/c): Debye temperature 484 K (polycrystal, from elastic constants, from sonic-resonance elastic moduli).", "Measured on HfO2 (phase not stated): Poisson's ratio 0.25 (bulk value).", "Measured on HfO2 (phase not stated): Poisson's ratio 0.2.", "Measured on HfO2 (monoclinic, P21/c): Young's modulus 240 GPa (298 K).", "Measured on HfO2 (monoclinic, P21/c): Young's modulus 246 GPa (ceramic, 298 K).", "Measured on HfO2 (PbCl2 type, Pnma): bulk modulus 340 GPa.", "Measured on HfO2 (phase not stated): density 10.2 g/cm³.", "Measured on HfO2 (phase not stated): density 10.1 g/cm³.", "Measured on HfO2 (P21/c): shear modulus 109.2 GPa (powder, sonic resonance at room temperature)."], "ground_state": {"method": "r²SCAN", "program": "dft", "energy_above_hull_meV_per_atom": 33, "magnetic_order": "none"}, "notes_on_the_results": {"notes": ["The crystal is so anisotropic that its polycrystal's shear modulus, and what follows from that, is only a rough guide.", "The remaining notes are on the crystal's structure and ground state.", "The crystal lies 33 meV per atom above another structure of this formula, a measured one (COD 1528988) in space group P2_1/c."]}, "run_times": {"this_property": ["r²SCAN relaxation in a fixed cell for the elastic constants, 5 runs (6 atoms, 200 k-points): from 4 s (1 step) to 20 s (5 steps) on 4 vCPUs, summing to 66 s."]}}